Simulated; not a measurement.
{"material": "amorphous SiO₂/largely crystalline HfO₂ with an oxide layer of 50% Ca and 50% La, at 3.6×10¹⁴ cations/cm²", "family": "thinner and thicker dipole layers between amorphous silica and largely crystalline hafnia", "design": {"dopant": "Ca", "codopant": "La", "share": 50, "cations": 4}, "added_cations_1e14_per_cm2": {"Ca": 1.81, "La": 1.81}, "method": "Learned potentials made this structure. NEP89 quenched the two films, and PET-MAD relaxed them, and then, with every mass set to 25 u, melted the middle of the stack at 5000 K, held it at 3200 K for 4.5 ps, cooled it to 1400 K in 9 ps and then to 100 K, and relaxed it. r²SCAN at 500 eV (PAW, Γ point, dipole correction) then relaxed it for up to 12 steps, towards 0.12 eV/Å. Atoms tagged 0 stayed where the potentials put them, and those tagged 2 moved as one body. The undoped stacks' and crystalline oxides' values were calculated beforehand in the DFT code, with the same PAW files. A threshold shift is the vacuum step of a blank, which is the same stack with a layer of HfO₂, less this stack's. The blank's layer has as many cations as this one. What HSE06 adds to the blank is taken from a blank with eight. No cell was tested for whether bonds still join the silica to the hafnia.", "check_against_measurements": "At this dose the method failed its check. With La, Al and Y, mean shifts from the blank were 0.165 V off, where predicting no shift gives 0.166, though the three came out in the measured order. From the stack with no layer, which wasn't the check's zero, they were 0.05 V off. The measured values were interpolated or scaled from other doses, and the other elements and quantities are unchecked at this one. No measured shift was compared for Ca. Measured with La alone, in other stacks: −55 mV for each 10¹⁴/cm² (Suarez-Segovia et al., IEEE Electron Device Letters), and −0.35 V from a cap of unknown dose (Sato et al., VLSI Symposium 2008).", "limits": "There is no silicon channel, gate metal or fixed charge, and the layer was put at the interface by hand. The potentials have no explicit long-range electrostatics. PET-MAD's energies favour large dipoles more than r²SCAN's do, so it probably exaggerates differences between layers. The slab's free faces can set its gap. The melt's height is fixed by an assumed volume for each oxide, which the added thickness mostly repeats.", "note": "This is one small glass. Its step scatters from glass to glass by 0.6 to 1.2 V, depending on the layer, so only the mean of many is a prediction. A state's shares are as the DFT code divides it among the atoms, and another division would give other shares.", "zero_of_the_shifts": "The blank only adds HfO₂ to HfO₂, which should shift nothing, yet its vacuum step lies 0.21 ± 0.05 V from that of the stack with no layer, for an unknown cause. So the zero of these shifts is unsure by about that much, and those from the blank were mostly more negative than the measured ones.", "threshold_shift_of_all_cells_V": {"mean": -0.35, "standard_error": 0.078, "cells": 127, "mean_from_the_stack_with_no_layer": -0.136}, "r2SCAN": {"vacuum_step_hafnia_less_silica_eV": -0.64, "slab_gap_eV": 3.979, "highest_filled_state_shares": {"O": 0.92, "Si": 0.0, "Hf": 0.07, "La": 0.0, "Ca": 0.0}, "lowest_empty_state_shares": {"O": 0.39, "Si": 0.0, "Hf": 0.6, "La": 0.0, "Ca": 0.0}, "threshold_shift_V": -1.027, "largest_force_left_eV_per_angstrom": 0.116, "dopants": {"Ca": {"effective_coordination_number": 4.44, "oxygen_bond_angstrom": 2.305, "share_of_its_oxygens_on_Si": 0.7, "share_of_its_oxygens_on_Hf": 0.5}, "La": {"effective_coordination_number": 5.78, "oxygen_bond_angstrom": 2.458, "share_of_its_oxygens_on_Si": 0.27, "share_of_its_oxygens_on_Hf": 0.82}}, "Si_O_Si_bridges": 43, "oxygens_on_one_Si": 10, "O_O_bonds": 0}, "structure_from_the_learned_potentials": {"cell_angstrom": [10.5, 10.5, 28.0], "elements": "O O O Si O O Si O O Si Si Si O O Si Si O Si O Si O Si Si Si O O Si O Si O O O Si Si O O Si O O Si O O Si O O O O O O O O O O Si O Si Si O O Si O O O O O O O O Si O O O O O O O Hf Hf Hf Hf Hf Hf O Hf O Hf O O O O Hf O Hf O O O Hf O O Hf O O O O O O Hf Hf O O O O Hf Hf O O O O O O O O O O Hf O O O O O Hf Hf Hf Hf O Hf O Hf O O O O O Hf O O O La La Ca O Ca O", "tags": "100100001000001110111101111100100010100001000010111100110001100001110101211222212111111212221122221122111111212121212111212221212211222212121221111111111", "positions_angstrom": [[1.629, 9.724, 12.635], [1.394, 6.51, 7.533], [8.62, 4.161, 5.276], [0.87, 6.194, 10.628], [8.257, 10.079, 8.816], [5.277, 7.773, 5.748], [3.845, 8.242, 6.316], [9.301, 0.424, 6.714], [5.196, 8.182, 10.338], [4.896, 7.31, 9.026], [1.675, 0.043, 8.901], [8.517, 4.153, 8.404], [9.757, 8.275, 7.447], [2.667, 0.768, 7.864], [8.48, 10.304, 10.439], [7.738, 2.727, 10.728], [4.874, 3.524, 14.211], [6.628, 7.547, 6.602], [4.38, 5.823, 9.561], [2.842, 0.153, 11.901], [4.008, 3.015, 10.0], [6.766, 6.914, 13.384], [4.367, 3.67, 6.318], [5.699, 9.104, 11.582], [9.799, 9.465, 11.075], [9.751, 5.404, 14.382], [9.717, 6.323, 13.074], [1.454, 7.655, 11.122], [2.022, 5.938, 6.151], [6.277, 7.185, 8.168], [7.044, 9.908, 11.104], [3.202, 4.806, 6.184], [3.911, 0.792, 6.854], [8.727, 9.536, 7.365], [6.411, 2.246, 9.827], [3.847, 7.892, 7.92], [0.523, 8.73, 11.923], [3.892, 2.138, 5.896], [4.679, 3.568, 7.908], [0.535, 7.675, 8.254], [0.061, 2.708, 6.445], [7.306, 2.952, 12.26], [7.195, 4.681, 5.946], [7.486, 8.92, 6.534], [1.434, 8.998, 8.498], [0.747, 5.16, 5.434], [10.422, 7.863, 13.21], [3.81, 9.864, 6.073], [10.397, 6.802, 9.469], [8.704, 1.383, 10.774], [6.192, 8.391, 12.957], [2.963, 1.548, 12.569], [7.202, 4.192, 7.484], [10.064, 4.243, 6.095], [8.197, 6.688, 12.656], [3.506, 4.638, 10.315], [5.148, 2.332, 8.836], [7.341, 6.294, 5.885], [0.371, 0.977, 8.7], [4.918, 2.619, 15.524], [2.314, 0.093, 10.356], [2.702, 7.331, 5.561], [9.688, 4.899, 7.547], [8.979, 2.593, 8.52], [5.714, 4.137, 5.468], [1.938, 5.109, 10.054], [10.484, 5.584, 11.833], [8.173, 4.196, 10.017], [9.943, 1.676, 7.569], [3.614, 4.548, 11.913], [5.21, 1.019, 7.85], [4.406, 10.042, 11.915], [9.976, 0.892, 22.724], [4.277, 5.794, 15.72], [5.109, 1.307, 18.287], [1.226, 3.285, 20.708], [2.979, 4.702, 21.19], [1.226, 2.039, 22.296], [8.232, 7.284, 22.299], [1.166, 3.402, 18.547], [6.478, 4.703, 21.189], [8.318, 3.27, 18.48], [10.301, 2.142, 17.89], [1.088, 8.49, 18.397], [1.66, 7.259, 16.634], [6.393, 0.275, 17.126], [5.076, 6.6, 17.938], [8.238, 8.533, 20.717], [5.677, 5.921, 12.782], [1.228, 5.812, 20.909], [9.979, 9.948, 21.202], [1.23, 8.534, 20.716], [4.645, 3.163, 18.682], [10.148, 7.197, 18.888], [9.982, 8.58, 22.679], [2.978, 8.582, 22.672], [8.227, 2.037, 22.294], [2.976, 3.335, 22.664], [4.614, 9.578, 16.943], [8.472, 8.386, 18.493], [9.977, 3.333, 22.67], [4.727, 0.564, 20.905], [9.967, 9.885, 19.046], [3.647, 1.696, 15.83], [6.469, 9.389, 18.974], [2.827, 7.336, 18.78], [4.598, 8.41, 18.655], [3.992, 5.528, 13.678], [4.729, 5.816, 20.901], [5.168, 3.698, 16.781], [6.475, 3.333, 22.66], [3.107, 4.576, 19.0], [2.976, 9.95, 21.198], [9.733, 0.306, 16.987], [2.982, 6.139, 22.718], [6.486, 4.149, 19.008], [8.23, 0.56, 20.91], [9.914, 4.449, 19.033], [2.736, 2.126, 18.52], [7.889, 1.441, 17.886], [2.977, 0.894, 22.72], [7.949, 9.632, 16.866], [1.225, 0.562, 20.911], [4.725, 3.29, 20.706], [6.477, 9.951, 21.198], [1.367, 10.274, 16.902], [6.479, 6.14, 22.717], [2.823, 7.004, 13.678], [8.233, 3.285, 20.708], [8.23, 5.813, 20.906], [3.137, 0.539, 17.394], [6.323, 5.652, 16.656], [4.726, 2.04, 22.29], [4.73, 7.286, 22.296], [9.978, 6.138, 22.722], [9.979, 4.7, 21.194], [1.438, 4.629, 17.008], [1.229, 7.285, 22.3], [6.894, 6.585, 14.979], [6.48, 8.582, 22.67], [2.995, 9.795, 19.066], [4.728, 8.538, 20.714], [6.475, 0.893, 22.718], [3.016, 5.938, 17.307], [9.388, 1.244, 15.271], [7.997, 4.202, 16.656], [7.741, 6.739, 17.63], [9.944, 6.061, 16.696], [8.26, 2.914, 14.522], [1.725, 8.5, 14.765], [6.26, 1.641, 15.503], [4.845, 2.551, 12.181], [10.034, 8.602, 16.878]]}, "structure_after_r2SCAN": {"cell_angstrom": [10.5, 10.5, 28.0], "elements": "O O O Si O O Si O O Si Si Si O O Si Si O Si O Si O Si Si Si O O Si O Si O O O Si Si O O Si O O Si O O Si O O O O O O O O O O Si O Si Si O O Si O O O O O O O O Si O O O O O O O Hf Hf Hf Hf Hf Hf O Hf O Hf O O O O Hf O Hf O O O Hf O O Hf O O O O O O Hf Hf O O O O Hf Hf O O O O O O O O O O Hf O O O O O Hf Hf Hf Hf O Hf O Hf O O O O O Hf O O O La La Ca O Ca O", "tags": "100100001000001110111101111100100010100001000010111100110001100001110101211222212111111212221122221122111111212121212111212221212211222212121221111111111", "positions_angstrom": [[1.587, 9.789, 12.614], [1.394, 6.51, 7.533], [8.62, 4.161, 5.276], [0.863, 6.241, 10.641], [8.257, 10.079, 8.816], [5.277, 7.773, 5.748], [3.845, 8.242, 6.316], [9.301, 0.424, 6.714], [5.183, 8.225, 10.32], [4.896, 7.31, 9.026], [1.675, 0.043, 8.901], [8.517, 4.153, 8.404], [9.757, 8.275, 7.447], [2.667, 0.768, 7.864], [8.461, 10.366, 10.423], [7.719, 2.772, 10.727], [4.859, 3.75, 14.164], [6.628, 7.547, 6.602], [4.385, 5.835, 9.56], [2.809, 0.217, 11.896], [4.012, 3.035, 10.008], [6.733, 7.086, 13.358], [4.367, 3.67, 6.318], [5.678, 9.198, 11.534], [9.78, 9.532, 11.039], [9.674, 5.509, 14.342], [9.638, 6.421, 13.033], [1.422, 7.717, 11.114], [2.022, 5.938, 6.151], [6.277, 7.185, 8.168], [6.998, 10.013, 11.037], [3.202, 4.806, 6.184], [3.911, 0.792, 6.854], [8.727, 9.536, 7.365], [6.422, 2.27, 9.802], [3.847, 7.892, 7.92], [0.484, 8.795, 11.901], [3.892, 2.138, 5.896], [4.679, 3.568, 7.908], [0.535, 7.675, 8.254], [0.061, 2.708, 6.445], [7.259, 3.035, 12.239], [7.195, 4.681, 5.946], [7.486, 8.92, 6.534], [1.434, 8.998, 8.498], [0.747, 5.16, 5.434], [10.322, 7.961, 13.17], [3.81, 9.864, 6.073], [10.391, 6.809, 9.462], [8.696, 1.44, 10.775], [6.214, 8.581, 12.936], [2.919, 1.599, 12.589], [7.202, 4.192, 7.484], [10.064, 4.243, 6.095], [8.119, 6.744, 12.567], [3.501, 4.664, 10.324], [5.148, 2.332, 8.836], [7.341, 6.294, 5.885], [0.371, 0.977, 8.7], [4.966, 2.875, 15.489], [2.294, 0.136, 10.353], [2.702, 7.331, 5.561], [9.688, 4.899, 7.547], [8.979, 2.593, 8.52], [5.714, 4.137, 5.468], [1.934, 5.156, 10.075], [10.441, 5.658, 11.829], [8.178, 4.228, 10.007], [9.943, 1.676, 7.569], [3.622, 4.609, 11.914], [5.21, 1.019, 7.85], [4.37, 10.114, 11.865], [10.037, 1.211, 22.64], [4.346, 6.083, 15.659], [5.147, 1.589, 18.208], [1.288, 3.604, 20.624], [3.041, 5.021, 21.105], [1.288, 2.359, 22.211], [8.294, 7.603, 22.215], [1.222, 3.68, 18.465], [6.54, 5.022, 21.104], [8.371, 3.557, 18.417], [10.352, 2.433, 17.808], [1.154, 8.77, 18.337], [1.707, 7.523, 16.621], [6.462, 0.55, 17.077], [5.127, 6.892, 17.882], [8.299, 8.853, 20.632], [5.548, 6.18, 12.802], [1.29, 6.132, 20.824], [10.041, 10.268, 21.118], [1.292, 8.853, 20.631], [4.69, 3.435, 18.616], [10.198, 7.498, 18.833], [10.044, 8.9, 22.594], [3.039, 8.902, 22.588], [8.289, 2.356, 22.21], [3.038, 3.654, 22.58], [4.677, 9.857, 16.874], [8.53, 8.681, 18.416], [10.038, 3.652, 22.585], [4.789, 0.883, 20.821], [10.03, 10.186, 18.953], [3.688, 1.954, 15.755], [6.532, 9.693, 18.89], [2.895, 7.616, 18.736], [4.653, 8.698, 18.587], [3.891, 5.671, 13.682], [4.791, 6.136, 20.816], [5.204, 3.972, 16.722], [6.537, 3.653, 22.575], [3.162, 4.86, 18.925], [3.038, 10.27, 21.114], [9.813, 0.585, 16.911], [3.044, 6.459, 22.633], [6.538, 4.461, 18.919], [8.292, 0.88, 20.825], [9.975, 4.754, 18.928], [2.787, 2.407, 18.424], [7.935, 1.73, 17.842], [3.039, 1.213, 22.636], [8.035, 9.935, 16.793], [1.287, 0.881, 20.826], [4.787, 3.609, 20.621], [6.539, 10.27, 21.113], [1.427, 10.527, 16.806], [6.541, 6.459, 22.632], [2.546, 7.0, 13.729], [8.295, 3.604, 20.623], [8.292, 6.132, 20.821], [3.191, 0.805, 17.309], [6.377, 5.915, 16.631], [4.788, 2.359, 22.205], [4.792, 7.606, 22.211], [10.04, 6.458, 22.637], [10.041, 5.019, 21.109], [1.51, 4.896, 16.921], [1.291, 7.604, 22.216], [6.96, 6.811, 14.939], [6.542, 8.901, 22.585], [3.048, 10.082, 18.985], [4.79, 8.858, 20.629], [6.537, 1.213, 22.634], [3.078, 6.218, 17.253], [9.479, 1.504, 15.196], [8.042, 4.474, 16.602], [7.793, 7.036, 17.564], [9.991, 6.313, 16.672], [8.359, 3.181, 14.458], [1.608, 8.693, 14.766], [6.311, 1.916, 15.456], [4.809, 2.632, 12.226], [10.095, 8.846, 16.783]]}, "run_times": ["melt and quench of 2 cells with the learned potential PET-MAD, 64 runs (153 atoms): 2,078 to 5,791 s each on 4 vCPUs (AMD EPYC, Intel Xeon).", "r²SCAN relaxation, 127 runs (153 atoms): 92 to 796 s each on 16 vCPUs (AMD EPYC, Intel Xeon).", "HSE06 single point, 4 runs (153 atoms): 467 to 1,190 s each on 16 vCPUs (AMD EPYC, Intel Xeon)."]}